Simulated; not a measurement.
{"formula": "CsHgInF6", "space_group": "Imma", "property": "relaxed structure and formation energy", "method": {"name": "r²SCAN", "program": "dft", "known_error": "On oxides and halides in our tests, it missed measured formation enthalpies by 0.07 eV per atom and volumes by 1% on average. Its competing phases and elements may have used any of our builds. Put on one zero, their energies agreed within 0.13 meV per atom in nine of ten, but about one magnetic run in fifty ended in another state."}, "notes": ["A learned potential took the relaxation's first steps, and DFT finished it. No distortion of lower symmetry was looked for, except any that an order of spins or orbitals brings, so the crystal may be unstable against one.", "The values with spin–orbit coupling rest on a further run, with no atom moved. All the others leave it out.", "The hull is built from a list of measured and predicted phases of these elements, in the same method. Most of those were relaxed by a learned potential and then loosely by DFT, which in a few left the potential's cell as it was.", "A label such as F1 counts that element's sites, in the structure's order.", "Our list of phases has no other structure of this formula, so none was compared.", "The gap of a halide in r²SCAN is typically 25 to 35% too narrow, by our tests.", "With spin–orbit coupling a gap in r²SCAN is usually too narrow, so it needn't be nearer the real one than the gap without."], "values": {"formation_energy_eV_per_atom": -2.473, "energy_above_hull_meV_per_atom": 27, "cohesive_energy_eV_per_atom": 3.45, "band_gap_eV": 2.69, "gap_is_direct": true, "least_direct_gap_eV": 2.69, "density_g_per_cm3": 5.36, "volume_Å3_per_atom": 19.35, "magnetic_order": "none", "formation_energy_with_spin_orbit_eV_per_atom": -2.465, "band_gap_with_spin_orbit_eV": 2.57, "least_direct_gap_with_spin_orbit_eV": 2.57, "dimensions_of_bonding": 3, "is_polar": false, "nearest_neighbours_Å": {"In–F": 2.06, "Hg–F": 2.21, "Cs–F": 3.18}, "neighbours": {"Cs": "10 F (5 at 3.18 to 3.23 and 5 at 3.70 to 3.71 Å) [4 more F at 4.00 to 4.10 Å]", "Hg": "6 F (2 at 2.21 and 4 at 2.36 Å) [HgF₆ octahedron, angles 73 to 107°]", "In": "6 F (4 at 2.06 and 2 at 2.08 Å) [InF₆ octahedron]", "F1": "2 Hg at 2.21 Å (120° apart) and 1 Cs at 3.18 Å", "F2": "2 In at 2.08 Å (161° apart) and 1 Cs at 3.70 Å", "F3": "1 In at 2.06 Å, 1 Hg at 2.36 Å (In–F–Hg 126°) and 2 Cs at 3.23 and 3.71 Å"}, "shortest_distances_of_other_pairs_Å": {"Hg–Hg": 3.82, "Hg–In": 3.95}, "lowest_mixture_of_other_formulas": [{"formula": "CsInF4", "space_group": "Pbcm", "share_of_atoms": 0.667, "formation_energy_eV_per_atom": -2.943, "structure_is_by_analogy": true}, {"formula": "HgF2", "space_group": "Fm-3m", "share_of_atoms": 0.333, "formation_energy_eV_per_atom": -1.614, "structure_is_from": "the Materials Project"}], "energy_above_that_mixture_meV_per_atom": 27}, "structure": {"cell": {"a": 7.642, "b": 8.204, "c": 11.109}, "sites": [["Cs", "4e", 0, 0.25, 0.6362], ["Hg", "4c", 0.25, 0.25, 0.25], ["In", "4a", 0, 0, 0], ["F", "4e", 0, 0.25, 0.3502], ["F", "4e", 0, 0.25, 0.9688], ["F", "16j", 0.1917, 0.0188, 0.1297]], "relaxed_in": "r²SCAN", "before_relaxation": {"source": "a calculated one from the Alexandria database", "space_group": "Imma", "cell": {"a": 7.796, "b": 8.304, "c": 11.393}, "sites": [["Cs", "4e", 0, 0.25, 0.6279], ["Hg", "4c", 0.25, 0.25, 0.25], ["In", "4a", 0, 0, 0], ["F", "4e", 0, 0.25, 0.3487], ["F", "4e", 0, 0.25, 0.9637], ["F", "16j", 0.192, 0.0217, 0.1274]]}}, "notes_on_the_results": {"notes": ["Through its 6 F, Hg shares corners with 2 Hg (Hg–F–Hg 120°) and 4 In. Through its 6 F, In shares corners with 4 Hg and 2 In (In–F–In 161°). That count leaves out Cs.", "The formation energy is relative to bcc Cs, solid Hg, tetragonal In and F₂ molecules.", "The relaxed crystal is itself among the listed phases, one from Alexandria.", "No moments survive from a start with parallel spins.", "The band gap is direct, at Γ."]}, "run_times": {"relaxation_and_ground_state": ["The learned potential PET-MAD, first guess at the structure, which DFT may not use (18 atoms): 11 s on 4 vCPUs (Intel Xeon).", "r²SCAN single point, 3 runs (18 atoms): from 13 s (3×3×3 k-mesh) to 31 s (5×5×5 k-mesh) on 4 vCPUs (Intel Xeon), summing to 65 s.", "r²SCAN relaxation (18 atoms, 3×3×3 k-mesh, 6 steps): 29 s on 4 vCPUs (Intel Xeon).", "r²SCAN single point with band energies (18 atoms, 3×3×3 k-mesh, bands at 53 k-points): 13 s on 16 vCPUs (Intel Xeon).", "r²SCAN single point with band energies (18 atoms, 3×3×3 k-mesh, bands at 4 k-points): 20 s on 4 vCPUs (Intel Xeon).", "r²SCAN+SOC single point with band energies, 2 runs (18 atoms, 3×3×3 k-mesh): 7 s (bands at 9 k-points) and 7 s (with a search for the band edges over many further k-points) on 16 vCPUs (AMD EPYC).", "Together these used 16 vCPU-minutes."]}}